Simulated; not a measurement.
{"formula": "K4ZrTe4", "space_group": "P4_2/nmc", "property": "electric field gradients and quadrupole couplings", "method": {"name": "r²SCAN+rVV10", "program": "dft", "known_error": "In our tests on 74 crystals, 83 quadrupole couplings of various elements lay typically 10% from the measured ones, and within 25% four times in five, though small ones can be far off."}, "notes": ["The gradients are for atoms at rest. Vzz is the tensor's principal value of largest size. A coupling is the size of eQVzz/h, for the isotope's tabulated quadrupole moment Q (Stone, IAEA, INDC(NDS)-0833, 2021).", "Spin–orbit coupling is left out, which can move the gradients at and beside Te. In our tests it moved some heavy elements' by next to nothing, and Bi's in Bi₂Se₃ by over half.", "The remaining notes are on the crystal's structure and ground state.", "The gap in r²SCAN+rVV10 is typically 20 to 30% too narrow, by our tests."], "caution": "Some of these results are doubtful; see the notes after them.", "structure": {"origin_choice": 2, "cell": {"a": 9.932, "c": 7.55}, "sites": [["K", "8g", 0.25, 0.0253, 0.5837], ["Zr", "2a", 0.75, 0.25, 0.75], ["Te", "8g", 0.25, 0.5232, 0.0449]], "relaxed_in": "r²SCAN+rVV10", "starting_structure": "a calculated one from the Alexandria database"}, "values": {"sites": {"K": {"Vzz_1e21_V_per_m2": 0.61, "asymmetry": 0.98, "isotope": "39K", "quadrupole_coupling_size_MHz": 0.894, "highest_NQR_line_MHz": 0.514}, "Zr": {"Vzz_1e21_V_per_m2": 1.3, "asymmetry": 0.0, "isotope": "91Zr", "quadrupole_coupling_size_MHz": 5.52, "highest_NQR_line_MHz": 1.66}, "Te": {"Vzz_1e21_V_per_m2": 2.97, "asymmetry": 0.88}}}, "ground_state": {"method": "r²SCAN+rVV10", "program": "dft", "energy_above_hull_meV_per_atom": 0, "magnetic_order": "none"}, "notes_on_the_results": {"notes": ["Where the asymmetry is near 1, Vzz's sign and axis say little."]}, "run_times": {"this_property": ["r²SCAN+rVV10 single point with electric field gradients (18 atoms, 54 k-points): 60 s on 4 vCPUs (Intel Xeon)."]}}